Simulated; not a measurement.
{"formula": "Li3VCl6", "space_group": "C2", "property": "relaxed structure and formation energy", "method": {"name": "r²SCAN+U (U = 1 eV on V)", "program": "dft", "known_error": "On oxides and halides with a U in our tests, it missed measured formation enthalpies by 0.03 eV per atom and volumes by 1% on average. Its competing phases and elements may have used any of our builds. Put on one zero, their energies agreed within 0.13 meV per atom in nine of ten, but about one magnetic run in fifty ended in another state."}, "notes": ["DFT took every step of the relaxation. No distortion of lower symmetry was looked for, except any that an order of spins or orbitals brings, so the crystal may be unstable against one.", "The hull is built from a list of measured and predicted phases of these elements, in the same method. Most of those were relaxed by a learned potential and then loosely by DFT, which in a few left the potential's cell as it was.", "The energies of the metals with a U, and of O₂, F₂ and Cl₂, each have a shift that is fitted to measured formation enthalpies.", "A label such as Li1 counts that element's sites, in the structure's order.", "The formation energy is relative to bcc Li, V's fitted energy and Cl₂'s fitted energy.", "Our list of phases has no other structure of this formula, so none was compared.", "In our tests on five chlorides and bromides, the gap in r²SCAN with a U was up to 1.5 eV too narrow.", "r²SCAN+U can choose the wrong magnetic order, or give one to a crystal that really has none."], "caution": "Some of these results are doubtful; see the notes after them.", "values": {"formation_energy_eV_per_atom": -1.828, "energy_above_hull_meV_per_atom": 7, "band_gap_eV": 1.47, "gap_is_direct": false, "least_direct_gap_eV": 1.56, "density_g_per_cm3": 2.35, "volume_Å3_per_atom": 20.09, "magnetic_order": "ferromagnetic", "kind_of_order_is_decided_in_this_method": false, "net_moment_μB_per_formula_unit": 2.0, "dimensions_of_bonding": 3, "is_polar": true, "nearest_neighbours_Å": {"V–Cl": 2.39, "Li–Cl": 2.48}, "neighbours": {"Li1 and Li2": "6 Cl at 2.48 to 2.63 Å [LiCl₆ octahedron, angles 82 to 95°]", "Li3": "6 Cl (2 at 2.50, 2 at 2.52 and 2 at 2.75 Å) [LiCl₆ octahedron, angles 84 to 96°]", "V": "6 Cl (2 at 2.39, 2 at 2.40 and 2 at 2.41 Å) [VCl₆ octahedron]", "Cl1, Cl2 and Cl3": "1 V at 2.39 to 2.41 Å and 3 Li at 2.48 to 2.75 Å"}, "shortest_distances_of_other_pairs_Å": {"Li–V": 3.55, "Li–Li": 3.6}, "lowest_mixture_of_other_formulas": [{"formula": "Li5VCl8", "space_group": "Cmmm", "share_of_atoms": 0.84, "formation_energy_eV_per_atom": -1.901, "structure_is_by_analogy": true}, {"formula": "VCl3", "space_group": "P-1", "share_of_atoms": 0.16, "formation_energy_eV_per_atom": -1.493, "structure_is_from": "the Materials Project"}], "energy_above_that_mixture_meV_per_atom": 7}, "structure": {"cell": {"a": 6.303, "b": 10.743, "c": 6.293, "beta": 109.5}, "sites": [["Li", "2a", 0, 0, 0], ["Li", "2a", 0, 0.3346, 0], ["Li", "2b", 0, 0.5097, 0.5], ["V", "2a", 0, 0.6697, 0], ["Cl", "4c", 0.2266, 0.5117, 0.2375], ["Cl", "4c", 0.2366, 0.8299, 0.226], ["Cl", "4c", 0.2391, 0.6649, 0.7723]], "relaxed_in": "r²SCAN+U (U = 1 eV on V)", "before_relaxation": {"source": "a calculated one, made by putting other elements into a structure from the Materials Project or the Crystallography Open Database and relaxing it with the learned potential PET-OMat", "space_group": "C2", "cell": {"a": 6.34, "b": 10.807, "c": 6.375, "beta": 108.85}, "sites": [["Li", "2a", 0, 0, 0], ["Li", "2a", 0, 0.3401, 0], ["Li", "2b", 0, 0.5253, 0.5], ["V", "2a", 0, 0.6737, 0], ["Cl", "4c", 0.2198, 0.5158, 0.2369], ["Cl", "4c", 0.2326, 0.8317, 0.2227], ["Cl", "4c", 0.2412, 0.6677, 0.7771]]}}, "notes_on_the_results": {"notes": ["Another state ties with parallel spins, which are shown by convention.", "The lowest orders that were compared lie within 1 meV per magnetic atom of each other, so in this method the crystal would order only below about 10 K, if at all, unless other pairs of spins couple more strongly.", "Through their 6 Cl, Li1 and Li2 each share edges with 5 Li and 3 V, and corners with 2 Li (Li–Cl–Li 171 to 173°). Through its 6 Cl, Li3 shares edges with 4 Li and 2 V, and corners with 4 Li (Li–Cl–Li 171 to 173°) and 2 V. Through its 6 Cl, V shares edges with 8 Li, and corners with 2 Li.", "The magnetic order is undecided, since the lowest states are too close to rank with confidence.", "The gap depends on the order: in r²SCAN+U and on the same k-points, another state, with opposed spins and no net moment, has a gap that is 0.18 eV wider.", "Occupations of the d shells' natural orbitals, out of 1 for each spin, with U = 1 eV on V: V, majority 0.99 × 2, 0.29, 0.28, 0.12 and minority 0.23 × 2, 0.08, 0.06 × 2.", "The electrons with a U may settle in several states, and this is the lowest that a search found in this cell.", "The band gap is indirect, from the zone-boundary point k = (0, 1, 0) to Γ. Both edges of the gap belong to the majority spin. The least direct gap within one spin lies at the zone-boundary point k = (0, 1, 0). Here k is in the reciprocal axes of the conventional cell."]}, "run_times": {"relaxation_and_ground_state": ["The learned potential PET-OMat, first guess at the structure, which DFT may not use (10 atoms): 11 s on 4 vCPUs (AMD EPYC).", "r²SCAN+U single point, 23 runs: from 10 s (10 atoms, 32 k-points, light settings) to 47 s (20 atoms, 16 k-points, spin-polarised, light settings) on 4 vCPUs, summing to 9.6 min.", "r²SCAN+U single point, 8 runs (spin-polarised): from 7 s (20 atoms, 24 k-points, light settings) to 38 s (20 atoms, 96 k-points) on 16 vCPUs, summing to 2.0 min.", "r²SCAN+U search for the lowest filling of the orbitals, 4 runs (spin-polarised, light settings): from 18 s (10 atoms, 18 k-points) to 2.5 min (10 atoms, 3×3×3 k-mesh) on 4 vCPUs (Intel Xeon), summing to 4.9 min.", "r²SCAN+U relaxation, 6 runs (spin-polarised): from 9 s (10 atoms, 60 k-points, 4 steps) to 71 s (20 atoms, 108 k-points, 2 steps) on 16 vCPUs, summing to 2.8 min.", "r²SCAN+U relaxation (10 atoms, 30 k-points, spin-polarised, 5 steps): 32 s on 4 vCPUs (Intel Xeon).", "r²SCAN+U single point with band energies, 2 runs (10 atoms, 192 k-points, spin-polarised): 27 s (bands at 84 k-points) and 27 s (bands at 10 k-points) on 16 vCPUs (Intel Xeon).", "Together these used 2.5 vCPU-hours."]}}